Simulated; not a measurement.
{"formula": "AgNpBr5", "space_group": "C2/c", "property": "refractive index and optical absorption", "method": {"name": "r²SCAN+rVV10 by independent particles, moved to HSE06's gap, without excitons, local fields, phonons or spin–orbit coupling", "program": "dft", "known_error": "We have no test on magnets, and in our tests on 54 other crystals with direct gaps over 1.2 eV, it missed the refractive index measured below the gap by 3% on average."}, "notes": ["In a magnet one shift for all transitions is crude, and those within an ion's own shell, which colour many such crystals, are missing. With Np, spin–orbit coupling could lower the edge by anything from almost nothing to about 1.2 eV, and no value from this spectrum is corrected for that. If p, d or f levels of Np form a band edge, spin–orbit coupling mixes them, which can brighten a weak or forbidden transition, though not one that parity forbids. r²SCAN+rVV10 misplaces the f levels of Np, so the transitions from or to them are unreliable.", "Spin–orbit coupling, which is left out, splits a partly filled f shell, and may change the gap and this spectrum markedly.", "The onsets share the error of HSE06's gap. We have no test on such magnets, and in our tests on four magnetic dioxides of actinides HSE06 missed the measured gap by 0.3 eV on average.", "Coordinates of k are in the reciprocal axes of the conventional cell.", "The remaining notes are on the crystal's structure and ground state.", "A partly filled 5f shell has several states in r²SCAN, and a calculation can end in one that is up to 0.1 eV per atom above the lowest, with another gap and another ranking of the magnetic orders.", "The ground state's moments on neptunium are the spins alone, without the orbital moments that spin–orbit coupling brings. The real moments on neptunium, and their order, may be quite different, or they may vanish.", "r²SCAN puts the filled 5f levels of neptunium too high and the empty ones too low, so the real gap may be much wider than r²SCAN's, as it was by 1.5 to 2 eV in our tests of three dioxides.", "r²SCAN+rVV10 can choose the wrong magnetic order, or give one to a crystal that really has none."], "caution": "The crystal's structure or ground state is in some doubt; see the notes after the results.", "structure": {"cell": {"a": 10.503, "b": 9.093, "c": 10.83, "beta": 116.43}, "sites": [["Ag", "4e", 0, 0.0937, 0.25], ["Np", "4c", 0.25, 0.25, 0], ["Br", "4e", 0, 0.6954, 0.25], ["Br", "8f", 0.1067, 0.3243, 0.1456], ["Br", "8f", 0.1873, 0.0432, 0.5035]], "relaxed_in": "r²SCAN+rVV10", "starting_structure": "a calculated one from the Alexandria database"}, "values": {"refractive_index_at_long_wavelengths": 2.03, "electronic_permittivity": 4.11, "refractive_index_at_589_nm": 2.16, "refractive_index_at_589_nm_by_polarisation": {"at 51° from a": 2.09, "along b": 2.18, "at 25° from c": 2.21}, "birefringence_at_long_wavelengths": 0.083, "birefringence_at_589_nm": 0.12, "abbe_number": null, "onset_of_direct_absorption_at_1_per_μm_eV": 2.48, "onset_above_band_gap_eV": 0.09, "onset_of_direct_absorption_at_10_per_μm_eV": 2.6, "direct_absorption_at_589_nm_per_μm": 0, "efficiency_of_an_ideal_solar_cell_0.5_μm_thick_by_direct_absorption_percent": 12.6}, "ground_state": {"method": "r²SCAN+rVV10", "program": "dft", "energy_above_hull_meV_per_atom": 46, "magnetic_order": "antiferromagnetic", "kind_of_order_is_decided_in_this_method": false}, "notes_on_the_results": {"notes": ["Every transition is moved up by 1.13 eV, which makes the least direct gap 2.40 eV, as in HSE06. That is also its band gap, to within 0.02 eV.", "The transition across r²SCAN+rVV10's least direct gap, at the zone-boundary point k = (0.5, 0.5, 0), is forbidden or nearly so: its Kane energy 2|p|²/m is under 0.01 eV. No transition at that point up to 3.0 eV higher has a mean Kane energy of 1 eV.", "The polarisations' onsets lie close together: their spread, from where one reaches 1 per μm to where all do, is 0.03 eV.", "Up to 9 eV, the mean ε₂, smoothed by 0.1 eV, has peaks of 1.3 at 2.7 eV, 3.4 at 5.7 eV and 3.3 at 7.6 eV.", "The mean index rises by 0.3500 from 656 to 486 nm, for an Abbe number of 3.3, which doesn't count, since the crystal absorbs at or near those wavelengths.", "Sunlight (AM1.5G) offers 7.6 mA/cm² above the band gap of 2.39 eV, of which a film 500 nm thick on a mirror, with no reflection at its front, absorbs 6.5. With only the radiative loss of a perfect absorber with that gap, a film's efficiency would be 12.6%.", "The remaining notes are on the crystal's structure and ground state.", "The crystal's relaxation moved far from the starting structure.", "The magnetic order is undecided, since the lowest states are too close to rank with confidence.", "The gap depends on the order: in r²SCAN+rVV10 and on the same k-points, another state, with a net moment of 3.0 μB per formula unit, has a gap that is 0.17 eV narrower."]}, "run_times": {"this_property": ["HSE06 single point with band energies, 2 runs (14 atoms, 18 k-points, spin-polarised): 5.1 min (bands at 6 k-points) and 9.6 min (bands at 4 k-points) on 16 vCPUs (AMD EPYC).", "PBEsol+U single point, 2 runs (14 atoms, 9 k-points, spin-polarised): 25 to 47 s each on 4 vCPUs (Intel Xeon).", "PBEsol+U search for the lowest filling of the orbitals (14 atoms, 9 k-points, spin-polarised, light settings): 88 s on 4 vCPUs (Intel Xeon).", "r²SCAN+rVV10 single point with independent-particle optics, 2 runs (14 atoms, 98 k-points, spin-polarised): 3.8 min (1 k-point for the optics, 48 empty bands) and 25 min (104 empty bands, k·p interpolation between the k-points) on 16 vCPUs (Intel Xeon).", "Together these used 12 vCPU-hours."]}}